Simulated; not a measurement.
{"formula": "La2AgZn6", "space_group": "Fm-3m", "property": "optical response and colour of a metal", "method": {"name": "r²SCAN", "program": "dft", "known_error": "In our tests on 21 metals, its reflectance near 633 nm missed the measured one by 4 percentage points in the median, but by 19 to 28 in copper, TiN and AuAl₂, and in an earlier test by 38 in VN."}, "notes": ["The spectrum is that of independent particles, without local fields or spin–orbit coupling. The free electrons' damping isn't calculated, but taken as 0.1 eV. The transitions between bands are smeared by 0.1 eV, and their lifetimes, which would smooth peaks and dips, are left out.", "A reflectance is a flat surface's at normal incidence, and the colour is that of its mirror reflection in daylight. They and ε are means over polarisations. The film is free-standing and has that mean ε, and the sunlight is AM1.5G. The sphere is far smaller than the wavelength, and a value for a range is a mean over photon energy.", "r²SCAN misplaces the f levels of La, so the transitions from or to them are unreliable.", "The lowest plasmon is taken as the first energy at which ε₁ rises through zero with an ε₂ under 2, or under 5 if that zero is sharp. The strongest peak of energy loss can lie far higher. Over 8 eV ε₁ often grazes zero, so the plasmon can be many eV wide, and another zero could have counted. Its energy hasn't been tested against measurement."], "structure": {"cell": {"a": 9.037}, "sites": [["La", "8c", 0.25, 0.25, 0.25], ["Ag", "4a", 0, 0, 0], ["Zn", "24e", 0.2907, 0, 0]], "relaxed_in": "r²SCAN", "starting_structure": "a calculated one from the Alexandria database"}, "values": {"unscreened_plasma_energy_of_free_electrons_eV": 3.46, "lowest_plasmon_eV": 11.99, "interband_onset_eV": null, "reflectance_percent": {"450 nm": 56, "550 nm": 67, "633 nm": 70, "650 nm": 70}, "permittivity_at_633_nm": {"ε1": -15, "ε2": 20}, "interband_ε2": {"0.5 eV": 78, "0.75 eV": 53, "1 eV": 46, "1.25 eV": 36, "1.5 eV": 27, "2 eV": 18, "3 eV": 6.2, "5 eV": 7.4}, "plasmonic_quality_−ε1/ε2_at_633_nm": 0.75, "colour_CIELAB": {"L*": 86, "a*": -1, "b*": 9, "C*": 9}, "sunlight_absorbed_by_an_opaque_piece_percent": 34, "daylight_through_a_10_nm_film_percent": 28, "absorption_of_a_small_sphere_in_water_um2_per_um3": {"400 to 700 nm": 25, "700 to 1350 nm": 4.3}, "mean_interband_ε2_from_800_to_2500_nm": 45}, "ground_state": {"method": "r²SCAN", "program": "dft", "energy_above_hull_meV_per_atom": 94, "magnetic_order": "none"}, "notes_on_the_results": {"notes": ["The mean ε₁ first rises through zero at 3.49 eV, but with an ε₂ of 6.5 that is too damped to count as a plasmon. The lowest zero that is sharp, or has little loss, is the plasmon at 11.99 eV.", "Up to 8 eV, the mean ε₂ of the transitions between bands has local peaks of 12 at 3.9 eV and 8.4 at 5.4 eV. It is already over 1 at 0.3 eV, the lowest energy that is looked at, so no onset is given. A clear window, in which it stays under 1 just above the plasmon, is looked for only where the plasmon lies under 5 eV.", "Between 0.5 and 5 eV, a small sphere of it in water absorbs with its most prominent peak at 3.08 eV, where its cross-section for each volume is 57 μm² per μm³ and ε is −2.8 + 5.7i. The sphere's plasmon needs ε₁ near −3.5 and a small ε₂."]}, "run_times": {"this_property": ["r²SCAN single point with independent-particle optics (9 atoms, 7×7×7 k-mesh, 135 bands, k·p interpolation between the k-points): 90 s on 4 vCPUs (Intel Xeon)."]}}